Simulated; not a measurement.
{"formula": "CuNbO3", "space_group": "P2_1/c", "property": "large polarons", "method": {"name": "r²SCAN, by Fröhlich's model and Feynman's solution of it, from the band masses, the Born charges and the vibrations at Γ", "program": "dft", "known_error": "In our tests on six simple semiconductors and halides, the electrons' coupling lay within 20% of the value that follows from measurements in five (listed by Devreese, arXiv:cond-mat/0004497) and was half of it in CuCl (whose measured phonon we took from memory), and holes, edges of d or f bands and compounds of Pb, Bi or Po weren't tested."}, "notes": ["Masses are in electron masses, at the polar phonons' energy from each band edge, and α is the Fröhlich coupling. The model leaves out short-range forces, which can trap a carrier whatever its α.", "Here k is in the reciprocal vectors of the cell that is given.", "The remaining notes are on the crystal's structure and ground state.", "A real form can lie above another if it is made at high pressure or temperature. DFT can also misrank two forms, as r²SCAN puts rutile above anatase, and hcp Co above bcc.", "r²SCAN binds monovalent Cu in oxides too weakly against divalent Cu and the metal, by about 0.1 eV for each Cu atom in our test against measurement. So it makes Cu₂O unstable against CuO and Cu, though the real one is stable.", "r²SCAN puts Cu's and Ag's filled d levels too high, so such a compound's gap is typically 0.8 to 1.5 eV too narrow, and can close."], "caution": "Some of these results are doubtful; see the notes after them.", "structure": {"cell": {"a": 5.65, "b": 5.115, "c": 7.685, "beta": 95.35}, "sites": [["Cu", "4e", 0.2403, 0.2303, 0.0025], ["Nb", "4e", 0.2584, 0.732, 0.2815], ["O", "4e", 0.0527, 0.0646, 0.8079], ["O", "4e", 0.247, 0.6215, 0.0056], ["O", "4e", 0.437, 0.0549, 0.1917]], "relaxed_in": "r²SCAN", "starting_structure": "a measured one from the Crystallography Open Database"}, "values": {"electron_frohlich_coupling": 1.61, "electron_polaron_binding_meV": 105, "electron_polaron_mass_m_e": 1.7, "hole_frohlich_coupling": 2.72, "hole_polaron_binding_meV": 180, "hole_polaron_mass_m_e": 7.0, "mean_longitudinal_polar_phonon_meV": 64}, "ground_state": {"method": "r²SCAN", "program": "dft", "energy_above_hull_meV_per_atom": 73, "magnetic_order": "none"}, "notes_on_the_results": {"notes": ["ε∞ is 8.77 and ε₀ is 45.9, and 1/ε∞ − 1/ε₀, as a mean over directions, is 0.0922. The longitudinal polar modes that screen most lie between 33 and 93 meV.", "Electrons, at Γ: the conductivity mass is 1.2, and α uses ⟨√m⟩² = 1.3. Summed over the polar modes, α is 1.61, and with a mean phonon of 64 meV the length √(ħ/2mω) is 6.7 Å. The polaron is bound by 105 meV, and its mass is 1.7. With the band's anisotropy, the coupling adds to the polaron's mass, to first order, as α = 1.79 would in a round band. By direction and band, the masses run from about 0.91 to 4.2 or more, so one mass stands for them only roughly. Another valley at the zone-boundary point k = (0.5, 0.5, 0), 0.12 eV further from the gap, is left out.", "Holes, at a point near k = (0, 0.48, 0): the conductivity mass is 3.5, and α uses ⟨√m⟩² = 3.8, over 2 bands. Summed over the polar modes, α is 2.72, and with a mean phonon of 64 meV the length √(ħ/2mω) is 3.9 Å. The polaron is bound by 180 meV, and its mass is 7.0. With the band's anisotropy, the coupling adds to the polaron's mass, to first order, as α = 3.37 would in a round band. The bands' mixing, which is left out, would make the polaron heavier. By direction and band, the masses run from about 1.1 to 15 or more, so one mass stands for them only roughly. So heavy a carrier, with so short a length, may really be a small polaron, which this model doesn't describe. Many carriers would lie further from the edge than the band was followed, so the conductivity mass and the polaron's mass are rough.", "Each band within 0.12 eV of an edge is calculated out to 0.4 Å⁻¹ from it, and interpolated smoothly between the calculated directions. The conductivity mass is from the carriers' mean squared speed in those bands, by Boltzmann's weights. Their kT is set to two fifths of the phonons' energy, so that a parabolic band's current would be carried at that energy.", "For the coupling and the range of masses, a band is taken as a parabola in each direction, which understates α and the polaron's mass where it flattens further out. Where it doesn't reach the phonons' energy, the parabola is fitted where it comes nearest to that, and is rough. In the coupling, a split-off band counts by its Boltzmann factor at 300 K, or is left out if it's over 0.04 eV away and flat in some direction. A polaron's mass is the conductivity mass times the factor that Feynman's whole solution gives for the ellipsoid that best fits its band.", "With so narrow a calculated gap, ε∞ and a light band's mass can be far off, and the polarons' values with them.", "The remaining notes are on the crystal's structure and ground state.", "The crystal's relaxation began in space group Pc with 20 atoms in the primitive cell, and ended within 0.03 Å of the higher symmetry of space group P2_1/c.", "Another structure of this formula, a measured one (COD 1530352) in space group C2/m, lies 41 meV per atom below the crystal."]}, "run_times": {"this_property": ["r²SCAN DFPT Γ-point phonons, permittivity and Born charges with their ground state (20 atoms, 96 k-points, further k-points of its own for the field's response): 1.9 min on 16 vCPUs (AMD EPYC).", "r²SCAN single point with band energies, 4 runs (20 atoms, 96 k-points): from 8 s (bands at 105 k-points) to 10 s (bands at 20 k-points) on 16 vCPUs (AMD EPYC), summing to 36 s.", "r²SCAN single point with band energies, 11 runs (20 atoms, 96 k-points): from 17 s (bands at 1 k-point) to 44 s (bands at 10 k-points) on 4 vCPUs, summing to 4.5 min.", "Together these used 59 vCPU-minutes."]}}